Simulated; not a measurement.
{"property": "hyperfine couplings of a paramagnetic defect, as ESR and ENDOR would see them", "host": "Hf₀.₅Zr₀.₅O₂ in hafnia's polar orthorhombic form, with Hf and Zr in alternate (001) planes", "formula": "HfZrO4", "defect": "Sc on a site of Hf", "symbol": "Sc_Hf", "charge": 0, "spin_S": "1/2", "method": "Every coupling is calculated by DFT, and not measured, in the plane-wave PAW program VASP 6.6.1 (a patched build), with the tensors as in Szász, Hornos, Marsman and Gali (Phys. Rev. B 88, 075202). Each is under its method's name: the screened hybrid HSE06; DD-PBE0, an unscreened hybrid with a share of 1/ε∞ = 0.205 of exact exchange (with ε∞ from r²SCAN in our DFT code); the meta-GGA r²SCAN; or the GGA PBEsol. With less exact exchange a trapped carrier tends to spread further. The cell has 144 sites, on r²SCAN's lattice from our DFT code, with the Γ point alone, a cutoff of 400 eV and the PAW files Hf_sv, O, Sc_sv and Zr_sv_GW. The starting structure and the spin came from an earlier search over sites, shapes and spins, in r²SCAN and HSE06 in our DFT code. HSE06 relaxed it at that spin, aiming at forces under 0.05 eV/Å. Each method was then made self-consistent at that one structure and spin, from HSE06's orbitals. The contact term includes VASP's perturbative term for the core's polarisation at O and Sc, which VASP finds with a GGA's potential in every method. It leaves out the frozen core's polarisation at Hf and Zr. No quadrupole coupling is given for Hf, as the field gradient there depends too much on the PAW file or on spin–orbit coupling. The calculation is scalar-relativistic, with no spin–orbit coupling, and so has no g shift and no orbital term. It has no vibrations either. Nuclear spins, moments and abundances are from EasySpin's table, after Stone (IAEA INDC(NDS)-0658 and 0650).", "lab_check": "For nuclei other than transition-metal guests' own, the method passed its check against 73 measured couplings of 45 centres: HSE06's median error in a coupling's size was 7%, with 65 within 30%. DD-PBE0's was 7%, r²SCAN's 10% and PBEsol's 19%. HSE06's median error in 16 measured quadrupole couplings' sizes was 8%, and 58 of 71 centres had the point group of their source's model. Signs weren't checked, and many of the measured values were read from abstracts or from others' tables. Another 8 measured centres have no finished calculation.", "known_error": "In tests in HSE06 on a few centres, the largest coupling of the atom with the most spin changed by up to 7% in a cell twice as large (5 centres, in SiC, AlN, Si₃N₄ and HfO₂), by up to 3% with a higher cutoff and finer grids (9 centres), and by under 1% when relaxed further (10). In the first two of those tests, weaker couplings changed by up to 11% and 6%. All of those were at the Γ point. For five more centres in smaller cells of InGaZnO₄, In₂O₃ and ZnO, three of them at a mean-value point, the higher cutoff and finer grids changed none by over 4%. In narrower gaps the spin reaches further, and the errors are larger: for Se⁺ in Si, in PBEsol, 512 sites on a mesh changed the nearest Si's coupling by about 20%, and a weaker one by over a factor of two. Each PAW file was tested on a few small radicals or free ions, against all-electron X2C in PySCF in the same functional, with the coupling's operator by our own code. Each isotope below has VASP's error in a for the worst test with s-like spin, and for the worst with pure p or d spin, whose a comes from polarisation alone, where there was such a test. Those errors are percentages of the all-electron HSE06 value, and a positive one lies on the side away from zero. With p or d spin, much of r²SCAN's and PBEsol's difference from HSE06 in a is this error in the core's treatment, so b and the atoms' spins compare the functionals more fairly. The field gradients weren't tested in that way. Quadrupole couplings of B, Zn, Ga, Ge and In may be somewhat off. Searching 61 defects again, with three times the random moves, found a lower state at 7 of their 183 stable charges (4%).", "definitions": "Couplings are for H = S·A·I, with the state's whole spin S, and include the sign of the isotope's magnetic moment. The isotropic part a is the contact term. The axial part b is half of the dipolar principal value of largest size, so an axial tensor has a + 2b along its axis and a − b across it. At g = 2, 28.0 MHz splits a line by 1 mT. Vzz is the electric field gradient's principal value of largest size, and η is |Vxx − Vyy|/|Vzz|. In the methods other than HSE06, b and Vzz are from the principal values whose axes lie nearest to HSE06's. An atom's spin is the net spin, in electrons, of all the space that is nearer to it than to any other atom, so a vacancy's is shared among its neighbours. The parts by angular momentum are those within its PAW sphere, which misses much of a diffuse orbital and can take in some of a neighbour's. Places are in Å from the defect's middle. They and the axes are in the Cartesian frame of the primitive cell below. A small v is a vacancy.", "notes": ["The search met a lower state, at this charge or another, in which the host had rearranged further or another defect had formed. That state wasn't taken as a start.", "A small a of Zr is rough, and wasn't used in finding the point group. The couplings were calculated with VASP's fine grid doubled. "], "structure_in_HSE06": {"in_words": "One Sc lies on a 7-fold site of Hf, with 7 O at 2.11 to 2.32 Å.", "atoms_as_element_x_y_z_spin": ["Sc 0.00 0.00 0.00 -0.01", "O -1.46 0.90 1.22 0.00", "O 1.04 1.30 -1.34 0.00", "O 1.21 1.27 1.23 0.00", "O 0.47 -1.13 1.78 0.01", "O -1.00 -1.74 -0.81 0.82", "O 1.63 -1.16 -0.81 0.04", "O -1.66 0.89 -1.35 0.02"]}, "spin_on_all_atoms_by_element": {"HSE06": {"Hf": -0.01, "O": 1.04, "Sc": -0.01, "Zr": -0.02}, "DD-PBE0": {"Hf": -0.01, "O": 1.04, "Sc": -0.01, "Zr": -0.02}, "r²SCAN": {"Hf": -0.01, "O": 1.04, "Sc": -0.01, "Zr": -0.02}, "PBEsol": {"Hf": -0.01, "O": 1.04, "Sc": -0.01, "Zr": -0.02}}, "isotopes": {"⁴⁵Sc": {"I": "7/2", "γ/2π_MHz/T": 10.359, "Q_barn": -0.22, "natural_abundance_percent": 100.0, "tests_on_radicals": {"with pure d spin": {"all_electron_a_in_HSE06_MHz": -230, "VASP's_error_percent": {"HSE06": 3, "r²SCAN": -24, "PBEsol": 4}}, "with s-like spin": {"all_electron_a_in_HSE06_MHz": 1569, "VASP's_error_percent": {"HSE06": -4, "r²SCAN": 1, "PBEsol": -4}}, "VASP's_error_in_b_in_HSE06_percent": 13}}, "¹⁷O": {"I": "5/2", "γ/2π_MHz/T": -5.774, "Q_barn": -0.0256, "natural_abundance_percent": 0.038, "tests_on_radicals": {"with s-like spin": {"all_electron_a_in_HSE06_MHz": -275, "VASP's_error_percent": {"HSE06": 3, "r²SCAN": 15, "PBEsol": 6}}, "with pure p spin": {"all_electron_a_in_HSE06_MHz": -58.8, "VASP's_error_percent": {"HSE06": 5, "r²SCAN": 69, "PBEsol": 19}}, "VASP's_error_in_b_in_HSE06_percent": 2}}, "¹⁷⁷Hf": {"I": "7/2", "γ/2π_MHz/T": 1.728, "Q_barn": 3.37, "natural_abundance_percent": 18.6, "tests_on_radicals": {"with pure d spin": "none", "with s-like spin": {"all_electron_a_in_HSE06_MHz": 511, "VASP's_error_percent": {"HSE06": 10, "r²SCAN": 10, "PBEsol": 12}}, "VASP's_error_in_b_in_HSE06_percent": -7}}, "⁹¹Zr": {"I": "5/2", "γ/2π_MHz/T": -3.975, "Q_barn": -0.176, "natural_abundance_percent": 11.22, "tests_on_radicals": {"with pure d spin": {"all_electron_a_in_HSE06_MHz": 241, "VASP's_error_percent": {"HSE06": 16, "r²SCAN": 58}}, "with s-like spin": {"all_electron_a_in_HSE06_MHz": -255, "VASP's_error_percent": {"HSE06": -12, "r²SCAN": -9, "PBEsol": -10}}, "VASP's_error_in_b_in_HSE06_percent": 0}}}, "about_the_shells": "No symmetry was imposed on the runs. The approximate point group has those of the crystal's operations that keep the nearby atoms within 0.07 Å (0.2 Å in a flexible network, if its bonds match), and the main spins and their couplings within 15%, in HSE06 or on a mesh if one was run. Spins and tensors are averaged over it, since the supercell and its k-point often have less symmetry than the defect. Where they split like nuclei by more than that, the group found is too low. A shell is the nuclei of one element that lie about as far from the defect's middle and whose principal values match within about 5% of the largest, by symmetry or by chance. Its values are their mean, and its place, neighbours and axis are those of one of them. Only the defect's own atoms, those with the most spin and the most strongly coupled are given, and none that lies nearly as close to the defect's image in the next cell. The values are for one frozen structure, whose spin can be gathered on fewer atoms than ESR finds. A real centre that hops or tunnels between like distortions shows their average, and one on another of the host's sites may differ.", "approximate_point_group": "C1", "shells": [{"nucleus": "⁴⁵Sc", "count": 1, "role": "the defect's own", "place_Å": "0.00 0.00 0.00", "from_the_nearest_atom_with_the_most_spin_Å": 2.16, "neighbours": "7 O at 2.11 to 2.32 Å", "spin_on_each_atom": {"HSE06": -0.011, "DD-PBE0": -0.011, "r²SCAN": -0.012, "PBEsol": -0.01}, "spin_in_its_sphere_in_HSE06": {"s": -0.001, "p": -0.002, "d": -0.01}, "isotropic_a_MHz": {"HSE06": -14.7, "DD-PBE0": -14.0, "r²SCAN": -16.5, "PBEsol": -10.1}, "core's_part_of_a_in_HSE06_MHz": 1.47, "axial_b_MHz": {"HSE06": -0.29, "DD-PBE0": -0.3, "r²SCAN": -0.25, "PBEsol": -0.24}, "principal_values_in_HSE06_MHz": [-15.3, -14.6, -14.3], "axis_of_b_in_HSE06": "0.88 -0.32 0.35", "quadrupole_coupling_eQVzz/h_MHz": {"HSE06": 9.2, "DD-PBE0": 9.02, "r²SCAN": 8.49, "PBEsol": 7.25}, "η_in_HSE06": 0.84}, {"nucleus": "¹⁷O", "count": 1, "role": "the one with the most spin in HSE06", "place_Å": "-1.00 -1.74 -0.81", "neighbours": "1 Sc at 2.16 Å, 1 Hf at 2.25 Å and 1 Zr at 2.27 Å", "spin_on_each_atom": {"HSE06": 0.821, "DD-PBE0": 0.794, "r²SCAN": 0.718, "PBEsol": 0.548}, "spin_in_its_sphere_in_HSE06": {"s": 0.012, "p": 0.662}, "isotropic_a_MHz": {"HSE06": -46.9, "DD-PBE0": -42.6, "r²SCAN": -87.1, "PBEsol": -21.6}, "core's_part_of_a_in_HSE06_MHz": 105, "axial_b_MHz": {"HSE06": -123, "DD-PBE0": -119, "r²SCAN": -109, "PBEsol": -80.8}, "principal_values_in_HSE06_MHz": [-292, 76.2, 75.1], "axis_of_b_in_HSE06": "0.75 -0.55 0.36", "quadrupole_coupling_eQVzz/h_MHz": {"HSE06": -14.0, "DD-PBE0": -13.6, "r²SCAN": -12.0, "PBEsol": -8.28}, "η_in_HSE06": 0.05}, {"nucleus": "¹⁷O", "count": 1, "place_Å": "-3.51 -1.16 -0.78", "from_the_nearest_atom_with_the_most_spin_Å": 2.58, "neighbours": "2 Hf at 2.03 to 2.22 Å and 1 Zr at 2.16 Å", "spin_on_each_atom": {"HSE06": 0.083, "DD-PBE0": 0.093, "r²SCAN": 0.11, "PBEsol": 0.127}, "spin_in_its_sphere_in_HSE06": {"s": 0.002, "p": 0.076}, "isotropic_a_MHz": {"HSE06": -14.2, "DD-PBE0": -13.5, "r²SCAN": -19.0, "PBEsol": -9.32}, "core's_part_of_a_in_HSE06_MHz": 12.3, "axial_b_MHz": {"HSE06": -14.6, "DD-PBE0": -15.9, "r²SCAN": -18.4, "PBEsol": -19.9}, "principal_values_in_HSE06_MHz": [-43.3, 0.45, 0.2], "axis_of_b_in_HSE06": "1.00 0.04 0.01", "quadrupole_coupling_eQVzz/h_MHz": {"HSE06": 2.01, "DD-PBE0": 2.0, "r²SCAN": 1.91, "PBEsol": 1.79}, "η_in_HSE06": 0.77}, {"nucleus": "¹⁷O", "count": 1, "place_Å": "1.63 -1.16 -0.81", "from_the_nearest_atom_with_the_most_spin_Å": 2.69, "neighbours": "1 Hf at 2.02 Å, 1 Zr at 2.12 Å and 1 Sc at 2.16 Å", "spin_on_each_atom": {"HSE06": 0.04, "DD-PBE0": 0.047, "r²SCAN": 0.066, "PBEsol": 0.091}, "spin_in_its_sphere_in_HSE06": {"s": 0.001, "p": 0.036}, "isotropic_a_MHz": {"HSE06": -6.23, "DD-PBE0": -6.15, "r²SCAN": -10.1, "PBEsol": -5.06}, "core's_part_of_a_in_HSE06_MHz": 5.9, "axial_b_MHz": {"HSE06": -7.17, "DD-PBE0": -8.21, "r²SCAN": -11.1, "PBEsol": -14.1}, "principal_values_in_HSE06_MHz": [-20.6, 1.06, 0.83], "axis_of_b_in_HSE06": "0.91 0.41 0.06", "quadrupole_coupling_eQVzz/h_MHz": {"HSE06": -0.86, "DD-PBE0": -0.8, "r²SCAN": -0.66, "PBEsol": -0.21}, "η_in_HSE06": 0.99}, {"nucleus": "¹⁷⁷Hf", "count": 1, "place_Å": "-2.76 -2.88 -0.02", "from_the_nearest_atom_with_the_most_spin_Å": 2.25, "neighbours": "7 O at 2.03 to 2.25 Å", "spin_on_each_atom": {"HSE06": -0.012, "DD-PBE0": -0.012, "r²SCAN": -0.012, "PBEsol": -0.009}, "spin_in_its_sphere_in_HSE06": {"p": -0.001, "d": -0.011}, "isotropic_a_MHz": {"HSE06": -15.1, "DD-PBE0": -14.7, "r²SCAN": -14.9, "PBEsol": -11.7}, "axial_b_MHz": {"HSE06": -0.7, "DD-PBE0": -0.66, "r²SCAN": -0.6, "PBEsol": -0.34}, "principal_values_in_HSE06_MHz": [-16.5, -14.9, -13.8], "axis_of_b_in_HSE06": "0.73 0.62 -0.29"}, {"nucleus": "¹⁷O", "count": 1, "place_Å": "-2.15 -1.83 -3.32", "from_the_nearest_atom_with_the_most_spin_Å": 2.77, "neighbours": "2 Zr at 2.04 to 2.14 Å and 1 Hf at 2.15 Å", "spin_on_each_atom": {"HSE06": 0.023, "DD-PBE0": 0.024, "r²SCAN": 0.026, "PBEsol": 0.028}, "spin_in_its_sphere_in_HSE06": {"s": 0.001, "p": 0.021}, "isotropic_a_MHz": {"HSE06": -5.07, "DD-PBE0": -4.76, "r²SCAN": -5.68, "PBEsol": -3.38}, "core's_part_of_a_in_HSE06_MHz": 3.43, "axial_b_MHz": {"HSE06": -4.36, "DD-PBE0": -4.54, "r²SCAN": -4.79, "PBEsol": -4.64}, "principal_values_in_HSE06_MHz": [-13.8, -0.75, -0.66], "axis_of_b_in_HSE06": "0.36 -0.04 0.93", "quadrupole_coupling_eQVzz/h_MHz": {"HSE06": 2.21, "DD-PBE0": 2.17, "r²SCAN": 2.06, "PBEsol": 1.86}, "η_in_HSE06": 0.75}, {"nucleus": "¹⁷O", "count": 1, "place_Å": "-1.66 0.89 -1.35", "from_the_nearest_atom_with_the_most_spin_Å": 2.77, "neighbours": "2 Zr at 2.11 to 2.22 Å, 1 Hf at 2.12 Å and 1 Sc at 2.32 Å", "spin_on_each_atom": {"HSE06": 0.021, "DD-PBE0": 0.022, "r²SCAN": 0.023, "PBEsol": 0.022}, "spin_in_its_sphere_in_HSE06": {"s": 0.001, "p": 0.02}, "isotropic_a_MHz": {"HSE06": -4.42, "DD-PBE0": -3.83, "r²SCAN": -4.25, "PBEsol": -1.15}, "core's_part_of_a_in_HSE06_MHz": 3.17, "axial_b_MHz": {"HSE06": -4.09, "DD-PBE0": -4.18, "r²SCAN": -4.31, "PBEsol": -3.73}, "principal_values_in_HSE06_MHz": [-12.6, -0.38, -0.28], "axis_of_b_in_HSE06": "-0.36 0.93 -0.10", "quadrupole_coupling_eQVzz/h_MHz": {"HSE06": -1.46, "DD-PBE0": -1.49, "r²SCAN": -1.56, "PBEsol": -1.42}, "η_in_HSE06": 0.32}, {"nucleus": "⁹¹Zr", "count": 1, "place_Å": "-0.38 -2.85 -2.69", "from_the_nearest_atom_with_the_most_spin_Å": 2.27, "neighbours": "7 O at 2.02 to 2.27 Å", "spin_on_each_atom": {"HSE06": -0.01, "DD-PBE0": -0.01, "r²SCAN": -0.01, "PBEsol": -0.008}, "spin_in_its_sphere_in_HSE06": {"s": -0.002, "d": -0.007}, "isotropic_a_MHz": {"HSE06": 8.32, "DD-PBE0": 7.71, "r²SCAN": 7.32, "PBEsol": 5.85}, "axial_b_MHz": {"HSE06": 0.26, "DD-PBE0": 0.29, "r²SCAN": 0.32, "PBEsol": 0.35}, "principal_values_in_HSE06_MHz": [8.84, 8.12, 7.99], "axis_of_b_in_HSE06": "0.89 -0.23 0.40", "quadrupole_coupling_eQVzz/h_MHz": {"HSE06": -35.0, "DD-PBE0": -34.5, "r²SCAN": -32.6, "PBEsol": -29.7}, "η_in_HSE06": 0.3}], "agreement_between_methods": {"about": "Each is against HSE06. The overlap is 1 − Σ|s − s′|/Σ(|s| + |s′|) over all atoms, and is 1 where their spins are the same. The counts and the mean are over the shells above that have a principal value of 5 MHz or more in HSE06, and the mean is of the changes' sizes, in the principal value whose axis lies nearest to that of HSE06's largest. DD-PBE0 has nearly HSE06's share of exact exchange in this host, so their agreement is little test.", "DD-PBE0": {"overlap_of_the_atoms'_spins": 0.97, "shells_with_the_same_sign_of_a": "8 of 8", "same_strongest_shell": true, "mean_change_in_the_largest_principal_value_percent": 4}, "r²SCAN": {"overlap_of_the_atoms'_spins": 0.9, "shells_with_the_same_sign_of_a": "8 of 8", "same_strongest_shell": true, "mean_change_in_the_largest_principal_value_percent": 16}, "PBEsol": {"overlap_of_the_atoms'_spins": 0.74, "shells_with_the_same_sign_of_a": "8 of 8", "same_strongest_shell": true, "mean_change_in_the_largest_principal_value_percent": 29}}, "host_crystal": {"space_group": "Pc", "primitive_cell_Å": ["0.0000 5.0511 0.0000", "-0.0077 0.0000 5.0781", "5.2654 0.0000 -0.0080"], "supercell_matrix": [[-2, 1, -1], [1, -2, -1], [-1, -2, 1]], "nearest_image_Å": 12.5}, "run_times": ["a rough start in PBEsol or PBEsol+U, an HSE06 relaxation, and the couplings in HSE06 and then in the three other methods, in VASP (144 atoms): 8,187 s on 16 vCPUs (Intel Xeon)."]}